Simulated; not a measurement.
{"formula": "AlAsTe", "space_group": "P2_13", "property": "orbital make-up of the electronic states", "method": {"name": "r²SCAN, with Löwdin's projections of the states", "program": "our DFT code", "known_error": "In our tests on 61 crystals, our DFT code and VASP agreed within 0.05 eV on a centre and 1 point on a share nine times in ten, but another choice of orbitals often changes a share by 10 to 60% of itself, and typically moves a centre by 0.1 eV, or by 0.3 for an early metal's d and 0.7 for a metal's p."}, "notes": ["Our DFT code projects the states on free atoms' orbitals, made orthogonal by Löwdin's method, and our own script averages over energy, so counts and shares are approximate.", "A shell's centre is the mean energy of the middle 80% of its filled states, over all its element's atoms, and its marks are the means around their 10% and 90% points. Its count includes its share of the bonds, so a formally empty shell has one too.", "Energies are from the valence-band top, and states are counted down to −17 eV. A shell may have gaps between its marks, so its centre is a mean and needn't be a level. Weight in a distant band can pull a mark far out, and the centre too.", "The shares of the highest filled and the lowest empty state are means over any states that are degenerate with them. Those within 0.3 eV can differ, since a flatter band nearby can outweigh that state.", "These states are calculated without spin–orbit coupling, which would split Te 5p."], "caution": "Some of these results are doubtful; see the notes after them.", "structure": {"cell": {"a": 6.513}, "sites": [["Al", "4a", 0.2771, 0.2771, 0.2771], ["As", "4a", 0.8648, 0.8648, 0.8648], ["Te", "4a", 0.635, 0.635, 0.635]], "relaxed_in": "r²SCAN", "starting_structure": "a calculated one from the Alexandria database"}, "values": {"filled_shells": {"Al 3p": {"electrons_per_atom": 1.9, "centre_eV": null, "lower_mark_eV": null, "upper_mark_eV": -1.6}, "As 4s": {"electrons_per_atom": 1.6, "centre_eV": -10.91, "lower_mark_eV": -13.1, "upper_mark_eV": -5.8}, "As 4p": {"electrons_per_atom": 3.6, "centre_eV": -3.21, "lower_mark_eV": -6.7, "upper_mark_eV": -1.0}, "Te 5s": {"electrons_per_atom": 1.7, "centre_eV": -11.48, "lower_mark_eV": -13.2, "upper_mark_eV": -6.9}, "Te 5p": {"electrons_per_atom": 4.1, "centre_eV": -3.17, "lower_mark_eV": -6.5, "upper_mark_eV": -1.0}}, "shares_within_0.3_eV_of_the_valence_band_top_percent": {"Te 5p": 48, "As 4p": 44, "Al 3p": 4, "the rest": 3}, "shares_within_0.3_eV_of_the_conduction_band_bottom_percent": {"As 4p": 25, "Te 5p": 24, "Al 3p": 6, "the rest": 44}, "shares_of_the_highest_filled_state_percent": {"Te 5p": 49, "As 4p": 46, "Al 3p": 2, "the rest": 3}, "shares_of_the_lowest_empty_state_percent": {"As 4p": 25, "Te 5p": 23, "Al 3p": 5, "the rest": 47}}, "ground_state": {"method": "r²SCAN", "program": "our DFT code", "energy_above_hull_meV_per_atom": 92, "magnetic_order": "none"}, "notes_on_the_results": {"notes": ["Part of Al 3p lies far down, among the s bands, which pull its lower mark down to −12.5 eV, and can pull its centre too, which comes out at −5.36 eV, so neither is given as a value.", "The rest of the states lies in shells that aren't named, such as most elements' outer s, or in no orbital, as between the atoms. At the conduction-band bottom it is so large that the named shells are a poor description.", "The remaining notes are on the crystal's structure and ground state.", "Without spin–orbit coupling, a narrow gap in r²SCAN of a compound of Sb, Te, Hg or Tl can be too wide as well as too narrow."]}, "run_times": {"this_property": ["Our DFT code, r²SCAN single point with density of states (12 atoms, 5×5×5 k-mesh, 9×9×9 k-mesh for the density of states): 16 s on 16 vCPUs (AMD EPYC)."]}}